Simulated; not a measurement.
{"formula": "Bi2MgTiO6", "space_group": "R3", "property": "electric field gradients and quadrupole couplings", "method": {"name": "r²SCAN", "program": "dft", "known_error": "In our tests on 74 crystals, 83 quadrupole couplings of various elements lay typically 10% from the measured ones, and within 25% four times in five, though small ones can be far off."}, "notes": ["The gradients are for atoms at rest. Vzz is the tensor's principal value of largest size. A coupling is the size of eQVzz/h, for the isotope's tabulated quadrupole moment Q (Stone, IAEA, INDC(NDS)-0833, 2021, and for Bi arXiv:2503.19488). A site's number counts its element's sites in the structure's order. The gradients are calculated with harder PAW data than usual, which can change the gradients at elements other than Bi by about a tenth.", "Spin–orbit coupling is left out, which can move the gradients at and beside Bi. In our tests it moved some heavy elements' by next to nothing, and Bi's in Bi₂Se₃ by over half.", "The remaining notes are on the crystal's structure and ground state.", "With spin–orbit coupling a gap in r²SCAN is usually too narrow, so it needn't be nearer the real one than the gap without."], "structure": {"cell": {"a": 5.589, "c": 13.98}, "sites": [["Bi", "3a", 0, 0, 0], ["Bi", "3a", 0, 0, 0.493], ["Mg", "3a", 0, 0, 0.7162], ["Ti", "3a", 0, 0, 0.2173], ["O", "9b", 0.1041, 0.3623, 0.7821], ["O", "9b", 0.1108, 0.7722, 0.2795]], "relaxed_in": "r²SCAN", "starting_structure": "a calculated one from the Materials Project"}, "values": {"sites": {"Bi1": {"Vzz_1e21_V_per_m2": -49.3, "asymmetry": 0.0, "Vzz_axis": "along c", "isotope": "209Bi", "quadrupole_coupling_size_MHz": 503, "highest_NQR_line_MHz": 83.9}, "Bi2": {"Vzz_1e21_V_per_m2": -13.2, "asymmetry": 0.0, "Vzz_axis": "along c", "isotope": "209Bi", "quadrupole_coupling_size_MHz": 134, "highest_NQR_line_MHz": 22.4}, "Mg": {"Vzz_1e21_V_per_m2": 0.74, "asymmetry": 0.0, "isotope": "25Mg", "quadrupole_coupling_size_MHz": 3.58, "highest_NQR_line_MHz": 1.08}, "Ti": {"Vzz_1e21_V_per_m2": 2.61, "asymmetry": 0.0, "isotope": "49Ti", "quadrupole_coupling_size_MHz": 15.6, "highest_NQR_line_MHz": 3.34}, "O1": {"Vzz_1e21_V_per_m2": 3.81, "asymmetry": 0.1, "isotope": "17O", "quadrupole_coupling_size_MHz": 2.36, "highest_NQR_line_MHz": 0.706}, "O2": {"Vzz_1e21_V_per_m2": 2.99, "asymmetry": 0.3, "isotope": "17O", "quadrupole_coupling_size_MHz": 1.85, "highest_NQR_line_MHz": 0.546}}}, "ground_state": {"method": "r²SCAN", "program": "dft", "energy_above_hull_meV_per_atom": 14, "magnetic_order": "none"}, "notes_on_the_results": {"notes": ["By Löwdin's projections, Bi1's p orbital along the axis of Vzz holds 0.64 electrons, and the two across it 0.53 each on average; Bi2's p orbital along the axis of Vzz holds 0.57 electrons, and the two across it 0.53 each on average. These counts move charge from anions to cations, so they compare only between sites with like neighbours, and to about 0.03 electron. In our tests an imbalance of under 0.2 electron followed the gradient poorly.", "The remaining notes are on the crystal's structure and ground state.", "Without spin–orbit coupling, a wide gap in r²SCAN of an oxide of Bi is typically within about 10% of the measured edge of absorption."]}, "run_times": {"this_property": ["r²SCAN single point with electric field gradients (10 atoms, 7×7×7 k-mesh, 800 eV cutoff): 25 s on 4 vCPUs (AMD EPYC).", "r²SCAN single point (10 atoms, 7×7×7 k-mesh): 13 s on 4 vCPUs (AMD EPYC).", "Together these used 2.5 vCPU-minutes."]}}